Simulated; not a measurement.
{"formula": "Y2MoRu5B2", "space_group": "P4/mbm", "property": "relaxed structure and formation energy", "method": {"name": "r²SCAN", "program": "dft", "known_error": "On alloys and other crystals with few anions or none in our tests, it missed measured formation enthalpies by 0.05 eV per atom and volumes by 1.5% on average. Its competing phases and elements may have used any of our builds. Put on one zero, their energies agreed within 0.13 meV per atom in nine of ten, but about one magnetic run in fifty ended in another state."}, "notes": ["A learned potential took the relaxation's first steps, and DFT finished it. No distortion of lower symmetry was looked for, except any that an order of spins or orbitals brings, so the crystal may be unstable against one.", "The hull is built from a list of measured and predicted phases of these elements, in the same method. Most of those were relaxed by a learned potential and then loosely by DFT, which in a few left the potential's cell as it was.", "In our tests the cohesive energies of 22 transition metals missed by 0.4 eV per atom on average, and a compound carries its elements' errors in proportion.", "The states at the Fermi level are averaged over about 0.1 eV.", "A label such as Ru1 counts that element's sites, in the structure's order.", "Our list of phases has no other structure of this formula, so none was compared."], "structure": {"cell": {"a": 9.583, "c": 3.089}, "sites": [["Y", "4g", 0.1751, 0.6751, 0], ["Mo", "2a", 0, 0, 0], ["Ru", "2c", 0, 0.5, 0.5], ["Ru", "8j", 0.0697, 0.2154, 0.5], ["B", "4g", 0.3799, 0.8799, 0]], "relaxed_in": "r²SCAN", "before_relaxation": {"source": "a calculated one from the Alexandria database", "space_group": "P4/mbm", "cell": {"a": 9.662, "c": 3.104}, "sites": [["Y", "4g", 0.1759, 0.6759, 0], ["Mo", "2a", 0, 0, 0], ["Ru", "2c", 0, 0.5, 0.5], ["Ru", "8j", 0.069, 0.216, 0.5], ["B", "4g", 0.3804, 0.8804, 0]]}}, "values": {"formation_energy_eV_per_atom": -0.432, "energy_above_hull_meV_per_atom": 0, "cohesive_energy_eV_per_atom": 6.21, "band_gap_eV": 0.0, "states_at_fermi_level_per_eV_per_atom": 0.52, "unenhanced_sommerfeld_coefficient_mJ_per_K2_per_mol_of_atoms": 1.22, "density_g_per_cm3": 9.37, "volume_Å3_per_atom": 14.19, "magnetic_order": "none", "dimensions_of_bonding": 3, "is_polar": false, "nearest_neighbours_Å": {"Ru–B": 2.24, "Mo–Ru": 2.66, "Y–B": 2.78}, "neighbours": {"Y": "3 B (1 at 2.78 and 2 at 2.88 Å), 10 Ru (2 at 2.83, 4 at 2.92 and 4 at 3.00 Å), 2 Y at 3.09 Å and 2 Mo at 3.54 Å", "Mo": "8 Ru at 2.66 Å, 2 Mo at 3.09 Å and 4 Y at 3.54 Å", "Ru1": "4 B at 2.24 Å, 6 Ru (4 at 2.81 and 2 at 3.09 Å) and 4 Y at 2.83 Å", "Ru2": "2 B at 2.26 Å (86° apart), 2 Mo at 2.66 Å, 6 Ru at 2.81 to 3.09 Å and 4 Y (2 at 2.92 and 2 at 3.00 Å)", "B": "6 Ru (2 at 2.24 and 4 at 2.26 Å) and 3 Y (1 at 2.78 and 2 at 2.88 Å)"}, "lowest_mixture_of_other_formulas": [{"formula": "YRu2B2", "space_group": "Fddd", "share_of_atoms": 0.5, "formation_energy_eV_per_atom": -0.617, "structure_is_by_analogy": true}, {"formula": "YRu2", "space_group": "P6_3/mmc", "share_of_atoms": 0.3, "formation_energy_eV_per_atom": -0.314, "structure_is_from": "the Materials Project"}, {"formula": "MoRu3", "space_group": "P6_3/mmc", "share_of_atoms": 0.133, "formation_energy_eV_per_atom": -0.05, "structure_is_from": "the Materials Project"}, {"formula": "Mo", "share_of_atoms": 0.067}], "energy_above_that_mixture_meV_per_atom": -23}, "notes_on_the_results": {"notes": ["The formation energy is relative to hcp Y (ferromagnetic in r²SCAN, unlike the real metal; the moments lower that metal by about 40 meV per Y atom), bcc Mo, hcp Ru and α-rhombohedral B.", "The relaxed crystal is itself among the listed phases, one from Alexandria.", "No lower state came from starting with parallel spins."]}, "run_times": {"relaxation_and_ground_state": ["The learned potential PET-MAD, first guess at the structure, which DFT may not use (20 atoms): 17 s on 4 vCPUs (AMD EPYC).", "r²SCAN single point, 4 runs (20 atoms): from 19 s (108 k-points, light settings) to 41 s (32 k-points, spin-polarised) on 4 vCPUs (Intel Xeon), summing to 2.2 min.", "r²SCAN single point (20 atoms, 324 k-points): 9 s on 16 vCPUs (AMD EPYC).", "r²SCAN relaxation, 2 runs (20 atoms): 8 s (126 k-points, 7 steps) and 15 s (324 k-points, 3 steps) on 16 vCPUs.", "r²SCAN single point with band energies (20 atoms, 144 k-points, bands at 108 k-points): 15 s on 16 vCPUs (AMD EPYC).", "Together these used 22 vCPU-minutes."]}}